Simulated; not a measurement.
{"formula": "C17H18O4", "space_group": "Cc", "property": "relaxed structure and formation energy", "method": {"name": "r²SCAN+rVV10", "program": "dft", "known_error": "On molecular and organic crystals with hydrogen in our tests, none with a Hubbard U, it put 14 formation energies 0.1 eV per atom below their measured enthalpies, and made volumes 5% too small, on average. Its competing phases and elements may have used any of our builds. Put on one zero, their energies agreed within 0.13 meV per atom in nine of ten, but about one magnetic run in fifty ended in another state."}, "notes": ["The hull is built from a list of measured and predicted phases of these elements, in the same method. Most of those were relaxed by a learned potential and then loosely by DFT, which in a few left the potential's cell as it was.", "The formation energy leaves out zero-point energy, which matters with so much hydrogen.", "The cohesive energy is relative to free atoms, and not to free molecules.", "An organic compound can lie far above the hull and still keep, since its bonds change only over high barriers.", "The groups are judged by their atoms' distances, and leave out bonds to metals.", "A label such as C1 counts that element's sites, in the structure's order.", "The formation energy is relative to graphite, H₂ molecules and O₂ molecules.", "Our list of phases has no other structure of this formula, so none was compared.", "In a crystal of molecules, the gap in r²SCAN+rVV10 was typically 35 to 45% narrower than by G₀W₀ in our tests."], "values": {"formation_energy_eV_per_atom": -0.185, "energy_above_hull_meV_per_atom": 226, "cohesive_energy_eV_per_atom": 4.92, "band_gap_eV": 2.68, "gap_is_direct": true, "least_direct_gap_eV": 2.68, "density_g_per_cm3": 1.33, "volume_Å3_per_atom": 9.15, "magnetic_order": "none", "covalent_groups_of_non_metals_per_formula_unit": {"C17H18O4": 1}, "dimensions_of_bonding": 0, "is_polar": true, "nearest_neighbours_Å": {"H–O": 0.97, "C–H": 1.08, "C–C": 1.35, "C–O": 1.35}, "neighbours": {"C1, C3, C4, C5, C6, C8, C9 and C10": "1 H at 1.08 to 1.09 Å and 2 C at 1.35 to 1.46 Å (C–C–C 119 to 129°)", "C2 and C7": "3 C at 1.39 to 1.46 Å", "C11, C12, C16 and C17": "1 O at 1.35 to 1.36 Å and 2 C at 1.38 to 1.41 Å", "C13, C14 and C15": "3 H at 1.09 to 1.10 Å and 1 O at 1.42 Å", "H1, H2, H3, H4, H5, H6, H7, H8, H9, H10, H11, H12, H13, H14, H16, H17 and H18": "1 C at 1.08 to 1.10 Å", "H15": "1 O at 0.97 Å, facing 1 O at 2.01 Å (O–H···O 153°)", "O1, O2 and O4": "2 C at 1.36 to 1.42 Å (116 to 118° apart)", "O3": "1 H at 0.97 Å and 1 C at 1.35 Å"}, "lowest_mixture_of_other_formulas": [{"formula": "C", "share_of_atoms": 0.372}, {"formula": "CH4", "space_group": "I-43m", "share_of_atoms": 0.321, "formation_energy_eV_per_atom": -0.258, "structure_is_from": "the Materials Project"}, {"formula": "H2O", "space_group": "R-3", "share_of_atoms": 0.308, "formation_energy_eV_per_atom": -1.067, "structure_is_from": "the Materials Project"}], "energy_above_that_mixture_meV_per_atom": 226}, "structure": {"cell": {"a": 21.327, "b": 7.609, "c": 8.882, "beta": 97.8}, "sites": [["C", "4a", 0, 0.0194, 0], ["C", "4a", 0.0077, 0.1519, 0.5742], ["C", "4a", 0.0142, 0.4999, 0.6848], ["C", "4a", 0.0436, 0.1447, 0.9881], ["C", "4a", 0.0641, 0.2495, 0.5839], ["C", "4a", 0.0674, 0.4193, 0.6393], ["C", "4a", 0.1086, 0.158, 0.0652], ["C", "4a", 0.1261, 0.1127, 0.217], ["C", "4a", 0.1546, 0.2301, -0.0159], ["C", "4a", 0.1881, 0.1368, 0.2866], ["C", "4a", 0.2166, 0.2503, 0.051], ["C", "4a", 0.2338, 0.204, 0.2047], ["C", "4a", 0.2476, 0.3684, 0.8258], ["C", "4a", 0.3146, 0.1958, 0.4177], ["C", "4a", 0.4024, 0.1468, 0.7638], ["C", "4a", 0.4546, 0.2676, 0.1212], ["C", "4a", 0.4577, 0.0926, 0.1728], ["H", "4a", 0.0171, 0.3663, 0.2262], ["H", "4a", 0.0293, 0.253, 0.9112], ["H", "4a", 0.0911, 0.0599, 0.2825], ["H", "4a", 0.1049, 0.1908, 0.5438], ["H", "4a", 0.1109, 0.4938, 0.6441], ["H", "4a", 0.1405, 0.2675, 0.8668], ["H", "4a", 0.2005, 0.1024, 0.4052], ["H", "4a", 0.2113, 0.4708, 0.8172], ["H", "4a", 0.2301, 0.257, 0.7538], ["H", "4a", 0.2905, 0.4216, 0.7899], ["H", "4a", 0.2902, 0.2813, 0.49], ["H", "4a", 0.3062, 0.058, 0.4437], ["H", "4a", 0.3652, 0.2223, 0.4371], ["H", "4a", 0.3547, 0.1718, 0.7889], ["H", "4a", 0.3656, 0.2854, 0.1388], ["H", "4a", 0.4151, 0.2433, 0.6818], ["H", "4a", 0.4358, 0.1562, 0.868], ["H", "4a", 0.4529, 0.4569, 0.4396], ["O", "4a", 0.2643, 0.3143, -0.0206], ["O", "4a", 0.2952, 0.234, 0.2615], ["O", "4a", 0.3996, 0.3589, 0.1107], ["O", "4a", 0.4016, 0.027, 0.2043]], "relaxed_in": "r²SCAN+rVV10", "before_relaxation": {"source": "a measured one from the Crystallography Open Database", "space_group": "Cc", "cell": {"a": 21.285, "b": 7.861, "c": 9.355, "beta": 100.23}, "sites": [["C", "4a", 0, 0.0184, 0], ["C", "4a", 0.0097, 0.1481, 0.5724], ["C", "4a", 0.0206, 0.4796, 0.6835], ["C", "4a", 0.0425, 0.1421, 0.9954], ["C", "4a", 0.0663, 0.2413, 0.5806], ["C", "4a", 0.0716, 0.4031, 0.636], ["C", "4a", 0.1085, 0.1577, 0.075], ["C", "4a", 0.1258, 0.1185, 0.2205], ["C", "4a", 0.1552, 0.2243, 0.0027], ["C", "4a", 0.1881, 0.1434, 0.2932], ["C", "4a", 0.2171, 0.246, 0.0731], ["C", "4a", 0.2338, 0.207, 0.2209], ["C", "4a", 0.2513, 0.3506, 0.8604], ["C", "4a", 0.3156, 0.204, 0.432], ["C", "4a", 0.4122, 0.1199, 0.7745], ["C", "4a", 0.4586, 0.2743, 0.1209], ["C", "4a", 0.4642, 0.1073, 0.175], ["H", "4a", 0.0246, 0.4106, 0.221], ["H", "4a", 0.0284, 0.2316, 0.9328], ["H", "4a", 0.0953, 0.0748, 0.2706], ["H", "4a", 0.1009, 0.1925, 0.5479], ["H", "4a", 0.1098, 0.4619, 0.6416], ["H", "4a", 0.1442, 0.2545, 0.9053], ["H", "4a", 0.1988, 0.1169, 0.3914], ["H", "4a", 0.2196, 0.4388, 0.847], ["H", "4a", 0.2353, 0.2526, 0.8044], ["H", "4a", 0.2893, 0.391, 0.8289], ["H", "4a", 0.2923, 0.276, 0.4873], ["H", "4a", 0.3071, 0.0869, 0.4506], ["H", "4a", 0.3605, 0.226, 0.4598], ["H", "4a", 0.3718, 0.1468, 0.8012], ["H", "4a", 0.3762, 0.3021, 0.1392], ["H", "4a", 0.4217, 0.2017, 0.7052], ["H", "4a", 0.445, 0.1228, 0.8594], ["H", "4a", 0.4588, 0.4597, 0.4509], ["O", "4a", 0.2659, 0.3063, 0.0088], ["O", "4a", 0.2961, 0.239, 0.281], ["O", "4a", 0.4031, 0.3625, 0.1119], ["O", "4a", 0.4094, 0.0446, 0.2124]]}}, "measured": ["Measured at an unlisted temperature: a = 21.285 Å, b = 7.861 Å, c = 9.355 Å and β = 100.23° (Stomberg et al., Acta Crystallographica C, 1998; COD 2008000). The relaxed volume is 7.3% smaller. In the measured cell, the relaxed fractional coordinates put every atom but H within 0.28 Å of its measured place, and every H within 0.40 Å. A measured place of H is often rough, above all where it was found with X-rays, which hardly see H and put it too near the atom that it is bonded to."], "notes_on_the_results": {"notes": ["DFT reaches this structure both by itself and after a learned potential has taken the relaxation's first steps. No distortion of lower symmetry was looked for, except any that an order of spins or orbitals brings, so the crystal may be unstable against one.", "Its volume ends 7% smaller than in the measured structure from which it began. The calculation leaves out thermal and zero-point expansion.", "The strongest bonds, judged by their lengths, form separate C₁₇H₁₈O₄ groups, and the shortest contact between those is H–O at 2.01 Å. Between atoms other than H it is O–O at 2.86 Å.", "No moments survive from a start with parallel spins.", "The band gap is direct, at Γ. The conduction bands are as low at the zone-boundary point k = (1, 0, 0), to within 0.01 eV. Here k is in the reciprocal axes of the conventional cell."]}, "run_times": {"relaxation_and_ground_state": ["The learned potential PET-MAD, first guess at the structure, which DFT may not use (78 atoms): 82 s on 4 vCPUs (AMD EPYC).", "r²SCAN+rVV10 single point, 2 runs (78 atoms, 15 k-points, spin-polarised): 38 to 41 s each on 16 vCPUs (Intel Xeon).", "r²SCAN+rVV10 relaxation, 5 runs (78 atoms): from 20 s (15 k-points, 2 steps) to 2.1 min (15 k-points, 14 steps) on 16 vCPUs (Intel Xeon), summing to 4.4 min.", "r²SCAN+rVV10 single point with band energies, 2 runs (78 atoms, 15 k-points): 25 s (bands at 12 k-points) and 63 s (bands at 51 k-points) on 16 vCPUs (Intel Xeon).", "Together these used 2.0 vCPU-hours."]}}